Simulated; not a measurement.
{"material": "amorphous Si₃₇B₃₄Y₂₉ oxide", "nominal_atomic_percent": {"B": 12.66, "O": 62.76, "Si": 13.78, "Y": 10.8}, "how_its_cells_were_made": "The learned potential PET-MAD-S 1.6 cooled 6 melts of about 102 atoms (starting temperature 3900 to 4500 K) at 110 to 120 K/ps, with its pressure corrected to DFT's, to 45% of their starting temperature, and then to 300 K in a few ps. VASP, in r²SCAN+rVV10 without spin, then relaxed each glass's atoms and volume at 0 K. Springs kept the hot anions from pairing. So fast a quench leaves more disorder than a real glass has, and the composition may really crystallise or unmix.", "caution": "Some of these results are doubtful; see the notes after them.", "cells": 6, "density": {"method": "The volume that VASP's r²SCAN+rVV10 gave after the learned potential's quench.", "known_error": "It was 4% from the measured density (root mean square) in 45 oxide glasses and dense films.", "g_per_cm3": 3.26}, "thermal_conductivity": {"method": "Calculated by the harmonic theory of Allen and Feldman, in r²SCAN+rVV10 without spin, by our plane-wave PAW DFT code. That relaxed each cell's atoms again at its volume, to 0.003 eV/Å, and found its force constants by perturbation theory, at 500 eV and Γ. They were interpolated to 4×4×4 wavevectors, with the long-ranged forces of the Born charges. A mode's diffusivity sums its couplings to the others by the heat flux, and we gave that sum's delta function a Gaussian's standard deviation of 1.4 to 1.5 meV, which is four spacings of the lower half of the modes. The modes have Bose–Einstein statistics, and the structure is frozen at every temperature. Anharmonicity, the long free paths of sound waves, any electrons' heat and a film's interfaces are left out.", "known_error": "It usually reads low, and it failed its check on films. For about 55 bulk oxide glasses at room temperature, it gave a median 0.8 of the measured value, and 0.65 to 1.1 for eight in ten. About a quarter of those were measured as diffusivities, which we multiplied by our own heat capacities. For 19 oxide and nitride films the median was 0.8 too, but that range was 0.5 to 1.6, and it predicted the changes between one laboratory's films no better than assuming none. In–Zn and In–Ga–Zn oxides read 0.45 to 0.75, and no oxide of Hf or Zr could be checked. Other temperatures are nearly unchecked, and the cold values can be much lower still, as Si₃N₄'s was at 100 K.", "numerical_tests": "In tests on three to fourteen oxide cells each, other k-points, a higher cutoff or HSE06 moved the value at 300 K by under 2%. Twice the atoms moved Al₂O₃'s by 2%, and SiO₂'s by −1 ± 8%. VASP's force constants, with our own sum, agreed within 3% in two cells.", "cautions": ["Some of these results are doubtful; see the notes after them."], "at_300_k_w_per_m_k": 0.65, "its_standard_error_over_the_cells": 0.02, "by_cell_at_300_k_w_per_m_k": {"1": 0.648, "2": 0.717, "3": 0.679, "4": 0.601, "5": 0.624, "6": 0.631}, "thermal_diffusivity_at_300_k_mm2_per_s": 0.323, "by_temperature_w_per_m_k": {"100 K": 0.357, "150 K": 0.474, "200 K": 0.553, "250 K": 0.608, "300 K": 0.65, "400 K": 0.707, "500 K": 0.743, "600 K": 0.768}, "notes_on_the_results": {"cautions": ["In cells 2 and 6, some interpolated modes away from Γ are imaginary, and are left out."]}}, "minimum_thermal_conductivity": {"method": "Cahill and Pohl's formula, for comparison, with the speeds of sound from Voigt's averages of VASP's r²SCAN+rVV10 elastic constants. For those a learned potential proposed how the ions follow a strain.", "known_error": "For about 75 oxides and nitrides, the value at 300 K was a median 1.0 times the measured one, and 0.7 to 1.6 for eight in ten. Such cells' Young's moduli average about a fifth under the measured ones, so the speeds are probably a tenth low.", "longitudinal_and_transverse_speeds_km_per_s": [5.29, 2.96], "at_300_k_w_per_m_k": 1.0, "at_high_temperature_w_per_m_k": 1.1}, "thermodynamics": {"method": "Our harmonic sums over the same r²SCAN+rVV10 modes of our DFT code, at constant volume.", "known_error": "They weren't checked against measurements. They leave out anharmonicity, expansion, the glass transition and the configurational entropy.", "heat_capacity_j_per_g_k": {"100 K": 0.239, "150 K": 0.363, "200 K": 0.465, "250 K": 0.548, "300 K": 0.618, "400 K": 0.722, "500 K": 0.794, "600 K": 0.843}, "vibrational_entropy_at_300_k_j_per_k_and_mole_of_atoms": 15.3, "zero_point_energy_mev_per_atom": 101.0}, "vibrations": {"method": "Our sums over the same harmonic r²SCAN+rVV10 modes and Allen–Feldman diffusivities of our DFT code, with the cells pooled. A participation ratio is 1 where all atoms share a mode's energy equally.", "known_error": "They weren't checked against measurements. In four cells of various glasses, VASP's wavenumbers agreed within about 5 cm⁻¹ (root mean square). So small a cell describes the lowest band poorly, and overstates a localised mode's participation ratio.", "columns": ["per cent of the modes", "their mean diffusivity in mm²/s", "per cent of the conductivity at 300 K", "their mean participation ratio at Γ", "per cent of the infrared intensity at Γ, by the Born charges of every cell"], "by_wavenumber_per_cm": {"0 to 100": [6.4, 0.699, 22.3, 0.27, 0.4], "100 to 200": [14.6, 0.439, 30.8, 0.33, 2.7], "200 to 300": [13.5, 0.317, 19.2, 0.39, 5.2], "300 to 400": [11.2, 0.25, 11.2, 0.37, 4.8], "400 to 500": [9.4, 0.22, 7.2, 0.33, 6.4], "500 to 600": [7.8, 0.171, 3.9, 0.27, 6.1], "600 to 700": [6.9, 0.114, 1.9, 0.2, 4.2], "700 to 800": [5.1, 0.101, 1.0, 0.18, 4.4], "800 to 900": [4.5, 0.084, 0.6, 0.16, 6.2], "900 to 1000": [5.4, 0.125, 0.8, 0.13, 12.6], "1000 to 1100": [5.6, 0.143, 0.7, 0.13, 12.4], "1100 to 1200": [2.8, 0.122, 0.2, 0.1, 7.8], "1200 to 1300": [2.2, 0.116, 0.1, 0.06, 8.2], "1300 to 1400": [2.3, 0.139, 0.1, 0.06, 9.0], "1400 to 1500": [2.0, 0.157, 0.1, 0.05, 8.1], "1500 to 1600": [0.3, 0.16, 0.0, 0.04, 1.2], "1900 to 2000": [0.1, 0.029, 0.0, 0.02, 0.3]}}, "dielectric_response": {"method": "Perturbation theory in r²SCAN+rVV10 by our DFT code, on a shifted 2×2×2 mesh, with the ions' part from the harmonic modes at Γ. One soft mode can dominate that part in a cell, so these are medians over every cell.", "known_error": "These weren't themselves checked against measurements. In 356 oxide cells both constants were a median 2% above those of a method in VASP, whose static constant erred by about 25% against measured oxides. That one was 1.6 to 1.8 times too high for five of nine films with much La or Zr, and only 0.4 to 0.6 of the four highest measured constants, those of Nb₂O₅, SrTa₂O₆, LaLuO₃ and a bismuth borate.", "electronic_dielectric_constant": 2.74, "static_dielectric_constant": 7.97, "mean_born_charges_e": {"B": 2.23, "O": -1.79, "Si": 3.28, "Y": 3.63}}, "notes_on_the_results": {"caution": ["In these cells, as last relaxed in r²SCAN+rVV10 by our DFT code, boron has only two neighbours within 2 Å at 1 of 78 sites. The learned potential's fast quench often leaves such atoms, which a real glass needn't have. In r²SCAN+rVV10, cells with them typically have a harmonic mode at 1,800 to 2,100 cm⁻¹, which cells without them lack."]}, "run_times": ["r²SCAN+rVV10 relaxation, perturbation theory with a field and Allen–Feldman sums in our DFT code, 6 runs (102 atoms): 402 to 498 s each on 16 vCPUs (AMD EPYC)."]}